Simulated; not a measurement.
{"material": "amorphous SiO₂/largely crystalline HfO₂ with an oxide layer of 50% Ce and 50% Gd", "family": "dipole layers between amorphous silica and largely crystalline hafnia", "design": {"dopant": "Ce", "codopant": "Gd", "share": 50}, "added_cations_1e14_per_cm2": {"Ce": 3.63, "Gd": 3.63}, "method": "Learned potentials made this structure. NEP89 quenched the two films, and PET-MAD relaxed them, and then, with every mass set to 25 u, melted the middle of the stack at 5000 K, held it at 3200 K for 4.5 ps, cooled it to 1400 K in 9 ps and then to 100 K, and relaxed it. r²SCAN in VASP at 420 eV (PAW, Γ point, dipole correction) then relaxed it for up to 12 steps, towards 0.12 eV/Å. Atoms tagged 0 stayed where the potentials put them, and those tagged 2 moved as one body. A threshold shift is the vacuum step of a blank, which is the same stack with a layer of HfO₂, less this stack's. The learned potential is poor for open 4f shells, so it melted Y in place of Gd, and only the DFT relaxation tells the two apart. There Gd is trivalent, with its 4f electrons held in the core, so their levels are left out of the gap. Our DFT code has no PAW file of Eu, Gd or Yb with 4f in the core, so VASP calculated these cells. The undoped ones are our DFT code's.", "check_against_measurements": "This method missed its check: for six elements, differences between mean shifts were 0.32 V off, where 0.25 was allowed and predicting no change gives 0.44. That supports a large change's direction, and not its size. The other quantities are unchecked. No measured shift was compared for Ce. Measured with Gd alone, in other stacks: about −0.35 V from a cap of unknown dose, though +0.11 V without the gate's silicon overlayer (Caraveo-Frescas et al., Applied Physics Letters, 2012).", "limits": "There is no silicon channel, gate metal or fixed charge, and the layer was put at the interface by hand. The potentials have no explicit long-range electrostatics. PET-MAD's energies favour large dipoles more than r²SCAN's do, so it probably exaggerates differences between layers. The slab's free faces can set its gap. The melt's height is fixed by an assumed volume for each oxide, which the added thickness mostly repeats.", "note": "This is one small glass. Its step scatters from glass to glass by 0.6 to 1.2 V, depending on the layer, so only the mean of many is a prediction. A state's shares are of its weight inside VASP's PAW spheres, and another division would give other shares.", "zero_of_the_shifts": "The blank only adds HfO₂ to HfO₂, which should shift nothing, yet its vacuum step lies 0.26 ± 0.05 V from that of the stack with no layer, for an unknown cause. So the zero of these shifts is unsure by about that much, and those from the blank were mostly more negative than the measured ones.", "threshold_shift_of_all_cells_V": {"mean": -0.372, "standard_error": 0.061, "cells": 125, "mean_from_the_stack_with_no_layer": -0.116}, "r2SCAN": {"vacuum_step_hafnia_less_silica_eV": -0.253, "slab_gap_eV": 1.161, "highest_filled_state_shares": {"O": 0.95, "Si": 0.0, "Hf": 0.05, "Ce": 0.0, "Gd": 0.0}, "lowest_empty_state_shares": {"O": 0.01, "Si": 0.0, "Hf": 0.0, "Ce": 0.99, "Gd": 0.0}, "threshold_shift_V": -0.631, "largest_force_left_eV_per_angstrom": 0.231, "dopants": {"Ce": {"effective_coordination_number": 4.43, "oxygen_bond_angstrom": 2.188, "share_of_its_oxygens_on_Si": 0.39, "share_of_its_oxygens_on_Hf": 0.5}, "Gd": {"effective_coordination_number": 5.73, "oxygen_bond_angstrom": 2.275, "share_of_its_oxygens_on_Si": 0.32, "share_of_its_oxygens_on_Hf": 0.59}}, "Si_O_Si_bridges": 42, "oxygens_on_one_Si": 12, "O_O_bonds": 0}, "structure_from_the_learned_potentials": {"cell_angstrom": [10.5, 10.5, 29.0], "elements": "O Si O O O O Si O O O Si O O Si O O Si Si Si O O Si O O O Si Si O Si O O O Si O O Si Si O O Si O Si O Si O O O O Si Si O O Si O O Si O O Si O O O O O O O Si O O O Si O O O Hf O O O O O Hf O O Hf O O Hf O O O Hf O O O Hf O O O Hf O Hf O O O O O O O O O O O Hf O O Hf Hf Hf O O Hf O O Hf Hf Hf Hf Hf Hf Hf O O O Hf Hf Hf O O O O O O Hf O Ce O O O O Gd O Gd Ce O Ce O O O O O O Gd Ce Gd O O", "tags": "0100100010110011011101001011001101001001100010000001001000010111011011111122122211121122122121122121112221121222221121222221212221111111211112121111111111111111111111", "positions_angstrom": [[7.891, 5.193, 6.224], [9.363, 1.754, 10.235], [6.822, 0.282, 7.953], [1.609, 0.13, 7.904], [3.827, 0.826, 11.803], [0.536, 1.276, 5.782], [8.693, 3.921, 6.888], [8.406, 7.182, 7.925], [0.741, 8.869, 11.616], [0.491, 7.145, 7.817], [8.984, 4.621, 10.024], [7.829, 1.782, 9.762], [2.058, 3.404, 5.274], [9.74, 7.282, 8.864], [9.772, 6.064, 9.983], [4.751, 10.122, 9.715], [4.563, 2.6, 8.162], [2.045, 7.907, 11.557], [1.517, 6.098, 14.212], [7.588, 4.697, 10.773], [5.439, 8.671, 7.657], [9.803, 9.359, 11.099], [3.94, 5.146, 5.135], [1.858, 6.798, 5.544], [1.854, 1.484, 10.166], [4.308, 0.776, 5.834], [6.992, 8.512, 11.489], [1.97, 6.869, 12.79], [6.03, 9.64, 8.807], [7.02, 7.79, 5.751], [1.04, 9.839, 14.228], [8.37, 3.586, 14.532], [7.302, 1.797, 8.22], [9.747, 8.734, 9.589], [4.41, 7.724, 5.389], [0.564, 7.515, 6.221], [10.15, 10.177, 14.963], [9.622, 7.086, 5.593], [4.414, 2.258, 5.085], [3.158, 2.095, 10.931], [9.723, 0.525, 11.229], [1.221, 1.483, 8.706], [6.127, 2.892, 8.26], [3.434, 6.524, 5.871], [7.001, 8.901, 9.879], [3.928, 3.719, 7.208], [5.436, 10.142, 5.476], [4.317, 1.161, 7.425], [8.194, 6.815, 6.345], [3.628, 3.622, 5.619], [8.135, 2.38, 6.936], [4.84, 7.194, 9.759], [0.884, 2.815, 6.203], [3.536, 6.479, 7.481], [10.123, 1.468, 8.857], [1.424, 10.497, 6.282], [8.848, 4.271, 8.448], [2.868, 0.084, 5.546], [5.616, 8.594, 6.04], [9.734, 3.275, 10.806], [0.703, 9.109, 5.963], [9.015, 9.092, 15.075], [3.093, 3.616, 19.509], [3.338, 8.9, 11.901], [10.112, 3.799, 6.114], [4.156, 2.504, 9.722], [3.464, 6.573, 9.134], [1.507, 2.741, 7.719], [3.608, 5.073, 9.713], [9.483, 1.115, 14.458], [4.48, 9.91, 11.288], [2.261, 7.33, 10.035], [8.074, 3.786, 17.759], [6.92, 8.977, 19.947], [10.239, 0.846, 22.386], [8.492, 10.23, 22.099], [10.189, 1.038, 20.273], [6.74, 9.908, 23.91], [8.49, 7.506, 21.907], [8.487, 2.256, 21.899], [1.56, 1.816, 16.352], [2.774, 3.184, 11.973], [4.404, 1.764, 14.52], [4.989, 8.76, 23.488], [10.172, 6.39, 20.33], [8.296, 6.541, 18.128], [1.488, 8.762, 23.491], [1.488, 4.984, 22.101], [6.772, 3.741, 20.024], [4.988, 10.231, 22.096], [8.488, 3.507, 23.485], [5.073, 4.724, 12.721], [8.49, 4.981, 22.099], [3.212, 6.356, 20.279], [8.548, 7.704, 19.732], [3.24, 2.215, 23.855], [3.244, 7.466, 23.864], [3.045, 0.273, 16.374], [6.739, 6.095, 22.39], [3.335, 1.084, 20.225], [10.147, 10.441, 18.52], [0.147, 0.099, 16.527], [4.987, 4.983, 22.1], [6.736, 7.467, 23.858], [6.738, 2.215, 23.853], [5.114, 9.398, 18.135], [2.741, 8.815, 19.227], [4.985, 7.508, 21.904], [6.809, 6.363, 20.23], [4.987, 2.257, 21.899], [10.235, 2.214, 23.858], [1.488, 10.232, 22.098], [3.238, 0.846, 22.384], [1.486, 7.51, 21.909], [5.456, 4.089, 15.354], [8.526, 2.672, 19.772], [8.49, 8.76, 23.49], [6.82, 10.4, 18.525], [3.238, 9.908, 23.911], [1.485, 2.259, 21.901], [4.987, 3.507, 23.485], [10.24, 9.906, 23.914], [10.236, 7.464, 23.867], [1.452, 7.25, 19.748], [10.238, 6.097, 22.393], [3.404, 10.465, 18.383], [1.487, 3.51, 23.487], [6.741, 0.844, 22.383], [3.238, 6.098, 22.392], [6.764, 5.209, 18.529], [1.619, 6.248, 18.006], [10.304, 3.563, 19.662], [6.751, 1.175, 20.14], [1.455, 2.551, 19.903], [8.478, 2.521, 16.309], [4.95, 2.658, 19.764], [6.738, 4.656, 23.913], [8.646, 1.33, 18.217], [5.226, 3.826, 17.999], [5.139, 6.38, 18.009], [1.076, 4.588, 13.639], [10.238, 4.655, 23.915], [5.073, 2.335, 16.298], [3.237, 4.656, 23.915], [6.791, 5.188, 14.044], [6.824, 1.365, 16.359], [10.468, 2.955, 16.132], [5.85, 9.568, 12.082], [8.503, 9.262, 18.014], [4.939, 7.786, 19.7], [2.865, 5.718, 15.06], [9.159, 7.358, 16.214], [3.341, 5.226, 17.551], [8.524, 8.847, 11.945], [5.495, 5.38, 10.755], [1.486, 1.192, 18.364], [3.014, 3.172, 16.528], [1.745, 1.937, 14.314], [0.305, 6.694, 15.031], [7.419, 6.455, 15.356], [4.953, 1.367, 18.214], [3.43, 3.748, 13.967], [10.335, 2.917, 13.62], [3.01, 0.121, 14.063], [10.457, 8.734, 19.476], [6.606, 7.025, 11.959]]}, "structure_after_r2SCAN": {"cell_angstrom": [10.5, 10.5, 29.0], "elements": "O Si O O O O Si O O O Si O O Si O O Si Si Si O O Si O O O Si Si O Si O O O Si O O Si Si O O Si O Si O Si O O O O Si Si O O Si O O Si O O Si O O O O O O O Si O O O Si O O O Hf O O O O O Hf O O Hf O O Hf O O O Hf O O O Hf O O O Hf O Hf O O O O O O O O O O O Hf O O Hf Hf Hf O O Hf O O Hf Hf Hf Hf Hf Hf Hf O O O Hf Hf Hf O O O O O O Hf O Ce O O O O Gd O Gd Ce O Ce O O O O O O Gd Ce Gd O O", "tags": "0100100010110011011101001011001101001001100010000001001000010111011011111122122211121122122121122121112221121222221121222221212221111111211112121111111111111111111111", "positions_angstrom": [[7.891, 5.193, 6.224], [9.372, 1.756, 10.231], [6.822, 0.282, 7.953], [1.609, 0.13, 7.904], [3.975, 1.09, 11.778], [0.536, 1.276, 5.782], [8.693, 3.921, 6.888], [8.406, 7.182, 7.925], [0.719, 8.863, 11.631], [0.491, 7.145, 7.817], [9.047, 4.627, 10.022], [7.837, 1.826, 9.761], [2.058, 3.404, 5.274], [9.74, 7.282, 8.864], [9.85, 6.056, 9.959], [4.799, 10.256, 9.676], [4.563, 2.6, 8.162], [2.136, 8.107, 11.484], [1.854, 6.514, 14.213], [7.72, 4.783, 10.877], [5.439, 8.671, 7.657], [9.798, 9.364, 11.104], [3.94, 5.146, 5.135], [1.858, 6.798, 5.544], [1.877, 1.516, 10.163], [4.308, 0.776, 5.834], [6.977, 8.592, 11.488], [2.296, 7.068, 12.697], [6.03, 9.64, 8.807], [7.02, 7.79, 5.751], [1.272, 10.293, 13.983], [8.782, 4.074, 14.336], [7.302, 1.797, 8.22], [9.729, 8.727, 9.594], [4.41, 7.724, 5.389], [0.564, 7.515, 6.221], [10.434, 10.659, 14.796], [9.622, 7.086, 5.593], [4.414, 2.258, 5.085], [3.126, 2.252, 10.925], [9.715, 0.518, 11.201], [1.221, 1.483, 8.706], [6.127, 2.892, 8.26], [3.434, 6.524, 5.871], [7.004, 8.922, 9.875], [3.928, 3.719, 7.208], [5.436, 10.142, 5.476], [4.317, 1.161, 7.425], [8.194, 6.815, 6.345], [3.628, 3.622, 5.619], [8.135, 2.38, 6.936], [4.87, 7.24, 9.67], [0.884, 2.815, 6.203], [3.536, 6.479, 7.481], [10.122, 1.463, 8.845], [1.424, 10.497, 6.282], [8.848, 4.271, 8.448], [2.868, 0.084, 5.546], [5.616, 8.594, 6.04], [9.812, 3.281, 10.76], [0.703, 9.109, 5.963], [9.261, 9.612, 14.866], [3.404, 4.114, 19.297], [3.337, 9.191, 11.759], [10.112, 3.799, 6.114], [4.12, 2.633, 9.702], [3.446, 6.653, 9.123], [1.507, 2.741, 7.719], [3.531, 5.175, 9.761], [9.751, 1.605, 14.323], [4.536, 10.14, 11.252], [2.301, 7.525, 9.956], [8.376, 4.321, 17.548], [7.289, 9.535, 19.753], [10.576, 1.406, 22.196], [8.829, 10.79, 21.91], [10.508, 1.579, 20.088], [7.077, 10.468, 23.721], [8.828, 8.066, 21.718], [8.824, 2.817, 21.71], [1.892, 2.293, 16.267], [2.639, 3.342, 11.933], [4.697, 2.142, 14.465], [5.326, 9.321, 23.299], [10.509, 6.943, 20.143], [8.582, 7.076, 17.95], [1.825, 9.322, 23.302], [1.825, 5.544, 21.912], [7.109, 4.268, 19.852], [5.326, 10.791, 21.907], [8.825, 4.068, 23.296], [5.279, 4.732, 12.463], [8.827, 5.542, 21.91], [3.53, 6.865, 20.076], [8.89, 8.231, 19.552], [3.577, 2.775, 23.666], [3.581, 8.027, 23.674], [3.274, 0.66, 16.309], [7.076, 6.655, 22.201], [3.669, 1.635, 20.063], [10.458, 10.961, 18.333], [0.463, 0.576, 16.343], [5.324, 5.543, 21.911], [7.073, 8.027, 23.669], [7.075, 2.776, 23.664], [5.446, 9.955, 17.954], [3.087, 9.353, 19.12], [5.322, 8.068, 21.714], [7.162, 6.9, 20.056], [5.324, 2.817, 21.71], [10.572, 2.774, 23.669], [1.825, 10.792, 21.909], [3.576, 1.406, 22.195], [1.823, 8.07, 21.72], [5.798, 4.524, 15.138], [8.854, 3.189, 19.607], [8.827, 9.32, 23.3], [7.166, 10.932, 18.349], [3.575, 10.468, 23.722], [1.822, 2.819, 21.712], [5.324, 4.068, 23.296], [10.578, 10.467, 23.725], [10.573, 8.025, 23.678], [1.783, 7.809, 19.584], [10.575, 6.658, 22.204], [3.73, 10.986, 18.282], [1.824, 4.07, 23.298], [7.078, 1.405, 22.194], [3.575, 6.658, 22.203], [7.101, 5.731, 18.374], [1.97, 6.824, 17.834], [10.626, 4.078, 19.457], [7.084, 1.725, 19.951], [1.761, 3.069, 19.739], [8.811, 3.041, 16.147], [5.293, 3.185, 19.596], [7.075, 5.216, 23.724], [8.979, 1.863, 18.036], [5.569, 4.341, 17.831], [5.498, 6.882, 17.827], [1.358, 4.984, 13.766], [10.575, 5.215, 23.726], [5.426, 2.84, 16.175], [3.574, 5.216, 23.726], [7.089, 5.489, 13.722], [7.167, 1.884, 16.194], [10.794, 3.388, 16.039], [5.879, 9.707, 12.058], [8.829, 9.794, 17.809], [5.288, 8.322, 19.513], [3.221, 6.162, 15.026], [9.379, 7.823, 15.982], [3.664, 5.73, 17.476], [8.515, 8.856, 11.947], [5.563, 5.399, 10.544], [1.802, 1.676, 18.237], [3.363, 3.628, 16.366], [2.056, 2.29, 14.274], [0.698, 7.285, 14.953], [7.732, 6.867, 14.949], [5.268, 1.893, 18.052], [3.655, 4.089, 13.886], [10.722, 3.28, 13.453], [3.323, 0.416, 14.09], [10.785, 9.268, 19.278], [6.556, 7.109, 11.921]]}, "run_times": ["melt and quench of 2 cells with the learned potential PET-MAD, 64 runs (166 atoms): 2,301 to 6,951 s each on 4 vCPUs (AMD EPYC, Intel Xeon).", "r²SCAN relaxation in VASP, 128 runs (166 atoms): 1,410 to 22,341 s each on 16 vCPUs (AMD EPYC, Intel Xeon).", "HSE06 single point in VASP, 4 runs (166 atoms): 1,555 to 2,785 s each on 16 vCPUs (AMD EPYC, Intel Xeon)."]}